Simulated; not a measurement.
{"formula": "Ba3Sn2", "space_group": "P4_32_12", "property": "point defect", "of": {"defect": "B on Sn's site"}, "method": {"name": "HSE06 supercell at one k-point, with the atoms held where r²SCAN left them after a search in PBEsol, and corrected for its size", "program": "VASP 6.6.1, with our DFT code for the band gap and the permittivities, and pydefect 0.10.1 for the correction"}, "notes": ["Charges from +3 to −1 were calculated, in a supercell of 80 atoms whose images lie 13.4 Å apart. There, at one mean-value k-point, away from Γ, VASP relaxed 16 defect structures with PBEsol, and then, with r²SCAN, the best at each charge that the defect held. A relaxation stops, often at its first step in the second functional, once it is predicted to gain under 4 meV more in the first or 8 meV in the second, and that gain is counted. One that runs out of steps may have up to 50 meV left. The size correction (after Kumagai and Oba) uses a static permittivity of 27 to 28 by axis.", "Each charge's spin was chosen at a k-point that splits degenerate levels, and in PBEsol unless another came close there, so a higher one may be the true one. Only the nearest neighbours are listed, so longer bonds may be left out."], "caution": "Some of these results are doubtful; see the notes after them.", "values": {"host_band_gap_eV": 0.75, "stable_charges": [1, 0, -1], "further_charges_may_be_stable": true, "transition_levels": [{"charges": "+1/0", "above_valence_band_eV": 0.31, "below_conduction_band_eV": 0.44}, {"charges": "0/-1", "above_valence_band_eV": 0.53, "below_conduction_band_eV": 0.23}]}, "structure": {"cell": {"a": 6.68, "c": 18.021}, "sites": [["Ba", "4a", 0.1765, 0.1765, 0], ["Ba", "8b", 0.0834, 0.3411, 0.386], ["Sn", "8b", 0.0851, 0.1723, 0.7974]], "relaxed_in": "r²SCAN", "starting_structure": "a calculated one from the Materials Project"}, "ground_state": {"method": "r²SCAN", "program": "our DFT code", "energy_above_hull_meV_per_atom": 0, "magnetic_order": "none"}, "notes_on_the_results": {"notes": ["VASP then ran HSE06 on five of the defect's structures and on the perfect cell, with the atoms held. Those are the states that were stable in r²SCAN or might become so, and the hybrid hasn't tested any other charge. The valence-band top is the perfect cell's highest level, moved by r²SCAN's step from its k-point to the true top, and the gap of 0.8 eV is HSE06's by our DFT code. These values leave out spin–orbit coupling, which narrows the ground state's gap by 0.03 eV.", "A charge of +2 isn't counted, since its last carriers may belong to the host, and stay near the defect only in so small a cell. But it may be a real state of the defect.", "As the Fermi level rises through the gap, the defect's charge seems to go from +2 to +1, then 0, then −1. (+2/+1) isn't settled, and came out 0.03 eV above the valence-band top and 0.72 eV below the conduction-band bottom. (+1/0) lies 0.31 eV above the valence-band top and 0.44 eV below the conduction-band bottom. (0/−1) lies 0.53 eV above the valence-band top and 0.23 eV below the conduction-band bottom.", "Counting from the valence-band top, the study from r²SCAN's energies, in the same gap, has (+1/0) at 0.34 eV; (0/−1) at 0.58 eV.", "At a charge of −1, it has 1 Sn at 2.42 Å and 2 Ba at 3.30 to 3.34 Å, where Sn had 1 Sn at 2.97 Å and 2 Ba at 3.55 Å, and lies 0.7 Å off the site. At a charge of 0, with one unpaired electron and 46% of the atoms' spin on one B, it has 1 Sn at 2.37 Å and 2 Ba at 3.31 to 3.37 Å, where Sn had 1 Sn at 2.97 Å and 2 Ba at 3.55 Å, and lies 0.7 Å off the site. At a charge of +1, with two unpaired electrons and 39% of the atoms' spin on one B, it has 1 Sn at 2.30 Å and 1 Ba at 3.32 Å, where Sn had 1 Sn at 2.97 Å and 2 Ba at 3.55 Å (of which 1 Ba is now 3.78 Å away), and lies 0.8 Å off the site. At a charge of +2, with one unpaired electron and 41% of the atoms' spin on one B, it has 1 Sn at 2.25 Å and 1 Ba at 3.33 Å, where Sn had 1 Sn at 2.97 Å and 2 Ba at 3.55 Å (of which 1 Ba is now 4.02 Å away), and lies 0.9 Å off the site.", "That near the valence-band top, and at so high a charge, (+2/+1) may not lie in the gap at all, given the error of the correction for the cell's size.", "The charge 0 is stable by only 0.11 eV, which is within this method's error, so it may not be stable at all.", "The remaining notes are on the crystal's structure and ground state.", "At its size, the gap in r²SCAN is typically 20 to 40% too narrow, by our tests, and can be under half the real one."], "on_the_method": {"known_error": "Only two deep acceptors' levels were checked, which were 0.06 and 0.13 eV deeper than measured."}}, "run_times": {"this_property": ["Our DFT code, r²SCAN single point (20 atoms, 16 k-points): 16 s on 4 vCPUs (Intel Xeon 6975P-C).", "Our DFT code, r²SCAN single point (20 atoms, 50 k-points): 36 s on 4 vCPUs (Intel Xeon 6975P-C).", "Our DFT code, HSE06 single point with band energies (20 atoms, 16 k-points, bands at 4 k-points): 4.9 min on 32 vCPUs (AMD EPYC).", "Our DFT code, r²SCAN single point with band energies (20 atoms, 36 k-points, bands at 4 k-points): 48 s on 4 vCPUs (Intel Xeon 6975P-C).", "Our DFT code, r²SCAN DFPT Γ-point phonons, permittivity and Born charges with their ground state (20 atoms, 50 k-points, further k-points of its own for the field's response): 5.9 min on 16 vCPUs (AMD EPYC).", "pydefect, finite-size charge corrections, 21 runs: 2 to 3 s each on 4 vCPUs, summing to 46 s.", "Its runs, timed or not, include those on the perfect crystal, and the semilocal search for the defect's structures."]}}